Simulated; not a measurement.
{"formula": "Sc3BSb", "space_group": "Pm-3m", "property": "electric field gradients and quadrupole couplings", "method": {"name": "r²SCAN", "program": "dft", "known_error": "In our tests on 74 crystals, 83 quadrupole couplings of various elements lay typically 10% from the measured ones, and within 25% four times in five, though small ones can be far off."}, "notes": ["The gradients are for atoms at rest. Vzz is the tensor's principal value of largest size. A coupling is the size of eQVzz/h, for the isotope's tabulated quadrupole moment Q (Stone, IAEA, INDC(NDS)-0833, 2021).", "Spin–orbit coupling is left out, which can move the gradients at and beside Sb. In our tests it moved some heavy elements' by next to nothing, and Bi's in Bi₂Se₃ by over half."], "values": {"sites": {"Sc": {"Vzz_1e21_V_per_m2": -12.5, "asymmetry": 0.0, "Vzz_axis": "along ⟨100⟩ (towards a neighbouring B)", "isotope": "45Sc", "quadrupole_coupling_size_MHz": 66.5, "highest_NQR_line_MHz": 14.2}, "B": {"Vzz_1e21_V_per_m2": 0.0}, "Sb": {"Vzz_1e21_V_per_m2": 0.0}}}, "structure": {"cell": {"a": 4.628}, "sites": [["Sc", "3c", 0, 0.5, 0.5], ["B", "1b", 0.5, 0.5, 0.5], ["Sb", "1a", 0, 0, 0]], "relaxed_in": "r²SCAN", "starting_structure": "a calculated one from the Alexandria database"}, "ground_state": {"method": "r²SCAN", "program": "dft", "energy_above_hull_meV_per_atom": 59, "magnetic_order": "none"}, "notes_on_the_results": {"notes": ["Among the atoms of Sc, Vzz lies along 3 different directions."]}, "run_times": {"this_property": ["r²SCAN single point with electric field gradients, 2 runs (5 atoms): 8 s (2,048 k-points) and 9 s (4,000 k-points) on 4 vCPUs (AMD EPYC)."]}}